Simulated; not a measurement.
{"formula": "BaU2B2O10", "space_group": "C2/m", "property": "Bader charges", "method": {"name": "r²SCAN, with Bader's analysis of the density", "program": "our DFT code", "known_error": "In our tests on over 100 crystals, our DFT code's and VASP's mean charges of an element differed by 0.01 e in the median, and by about 0.3 e at most, in perchlorates, where our DFT code's match a calculation with all the electrons."}, "notes": ["Sites are numbered by element in the order of the structure's list, and are given only where an element's atoms differ by 0.05 e or more.", "A Bader charge is not an oxidation state: in a salt it's usually smaller, and in an alloy it also counts how the atoms share the space.", "Our own script averages the atoms' charges, and gives any maximum of the density on a bond between two like atoms of a non-metal or metalloid to those atoms.", "The values leave out spin–orbit coupling.", "The remaining notes are on the crystal's structure and ground state.", "Where empty 5f levels set the gap, that in r²SCAN can be far narrower than a hybrid functional's, and we haven't tested it against measurement.", "With spin–orbit coupling a gap in r²SCAN is usually too narrow, so it needn't be nearer the real one than the gap without."], "structure": {"cell": {"a": 17.19, "b": 8.608, "c": 6.742, "beta": 99.89}, "sites": [["Ba", "4i", 0.1471, 0, 0.5314], ["U", "2a", 0, 0, 0], ["U", "2b", 0, 0.5, 0], ["U", "4i", 0.385, 0, 0.4266], ["B", "4i", 0.2067, 0, 0.1073], ["B", "4i", 0.3119, 0, 0.8936], ["O", "4g", 0, 0.2739, 0], ["O", "4i", 0.0121, 0, 0.7353], ["O", "4i", 0.1273, 0, 0.1078], ["O", "4i", 0.2328, 0, 0.9229], ["O", "4i", 0.256, 0, 0.2852], ["O", "4i", 0.3234, 0, 0.7008], ["O", "4i", 0.3719, 0, 0.055], ["O", "4i", 0.4914, 0, 0.6894], ["O", "8j", 0.1146, 0.289, 0.5782]], "relaxed_in": "r²SCAN", "starting_structure": "a calculated one from the Open Quantum Materials Database"}, "values": {"mean_charges_e": {"Ba": 1.71, "U": 3.09, "B": 2.42, "O": -1.27}, "charges_of_unlike_sites_e": {"U1": 3.09, "U2": 3.05, "U3": 3.12, "O1": -1.05, "O2": -1.0, "O3": -1.47, "O4": -1.64, "O5": -1.49, "O6": -1.5, "O7": -1.46, "O8": -1.12, "O9": -1.0}, "mean_basin_volumes_Å3": {"Ba": 25.9, "U": 14.5, "B": 1.7, "O": 17.5}}, "ground_state": {"method": "r²SCAN", "program": "our DFT code", "energy_above_hull_meV_per_atom": 0, "magnetic_order": "none"}, "notes_on_the_results": {"notes": ["The basins leave out 5% of the cell, where the density is under 0.001 electrons per bohr³."]}, "run_times": {"this_property": ["Our DFT code, r²SCAN single point with Bader charges (30 atoms, 90 k-points): 73 s on 16 vCPUs (Intel Xeon)."]}}